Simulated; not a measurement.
{"formula": "C6H8Br2HgN2", "space_group": "P-1", "property": "band gap under pressure", "method": {"name": "r²SCAN+rVV10, from cells of slightly less and more volume with the shape and atoms relaxed, at 0 K", "program": "dft", "known_error": "In our tests of r²SCAN on nine mostly stiff crystals without moments, the gap's dE/d ln V was on average 1.0 eV from the measured one and its dE/dP 7 meV per GPa, though a soft crystal's error per GPa can be many times that."}, "notes": ["Its molecules, chains or layers are only weakly bound to one another, so the modulus, and any slope per GPa, is rough.", "The slopes leave out spin–orbit coupling, which can change them.", "The remaining notes are on the crystal's structure and ground state.", "The gap in r²SCAN+rVV10 is typically 20 to 30% too narrow, by our tests."], "values": {"gap_slope_with_pressure_meV_per_GPa": null, "gap_slope_with_log_volume_eV": null, "least_direct_gap_slope_with_log_volume_eV": 1.04, "hydrostatic_bulk_modulus_GPa": 11.8}, "structure": {"cell": {"a": 3.972, "b": 10.283, "c": 12.102, "alpha": 105.68, "beta": 94.95, "gamma": 98.64}, "sites": [["N", "2i", 0.1575, 0.3613, 0.0723], ["N", "2i", 0.2257, 0.2475, 0.2533], ["H", "2i", 0.0879, 0.8428, 0.1211], ["H", "2i", 0.1217, 0.9212, 0.8483], ["H", "2i", 0.2632, 0.3889, 0.7432], ["H", "2i", 0.3394, 0.9449, 0.0507], ["H", "2i", 0.3304, 0.4291, 0.8978], ["H", "2i", 0.4462, 0.7868, 0.0617], ["H", "2i", 0.3613, 0.6405, 0.1856], ["H", "2i", 0.4329, 0.5749, 0.6584], ["Hg", "2i", 0.2606, 0.1517, 0.423], ["C", "2i", 0.0135, 0.7642, 0.9365], ["C", "2i", 0.0189, 0.1793, 0.1556], ["C", "2i", 0.2345, 0.8398, 0.0483], ["C", "2i", 0.3623, 0.4306, 0.1706], ["C", "2i", 0.3982, 0.3717, 0.2616], ["C", "2i", 0.4535, 0.429, 0.8203], ["Br", "2i", 0.2342, 0.0486, 0.6632], ["Br", "2i", 0.2232, 0.6702, 0.4666]], "relaxed_in": "r²SCAN+rVV10", "starting_structure": "a measured one from the Crystallography Open Database"}, "ground_state": {"method": "r²SCAN+rVV10", "program": "dft", "energy_above_hull_meV_per_atom": 235, "band_gap_eV": 3.02, "band_gap_with_spin_orbit_eV": 2.98, "magnetic_order": "none"}, "notes_on_the_results": {"notes": ["With 2% less and more volume (steps of 0.02 in ln V), and the shape and atoms relaxed, the pressure changes by +0.25 and −0.22 GPa, which is a bulk modulus of 11.8 GPa. Each 1% of volume changes a by 0.33%, b by 0.34% and c by 0.35%, and the angles too.", "The r²SCAN+rVV10 gap changes by −36 meV when squeezed and by +17 meV when stretched. Those make no single slope, as the bottom of the conduction bands moves to another k-point when squeezed. The squeezed side alone gives a dE/d ln V of 1.82 eV and the stretched side 0.85, and neither counts as a result.", "The least direct gap changes by −22 meV when squeezed and by +20 meV when stretched, so its dE/d ln V is 1.04 eV and its dE/dP is −88.6 meV per GPa."]}, "run_times": {"this_property": ["r²SCAN+rVV10 relaxation in a fixed cell, 11 runs (38 atoms, 108 k-points): from 24 s (1 step) to 2.0 min (8 steps) on 16 vCPUs, summing to 13 min.", "r²SCAN+rVV10 single point with band energies, 3 runs (38 atoms, 24 k-points, bands at 48 k-points): 11 to 14 s each on 16 vCPUs (Intel Xeon), summing to 39 s.", "Together these used 3.6 vCPU-hours."]}}